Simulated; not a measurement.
{"formula": "CuPd2F11", "space_group": "Ibam", "property": "plasma frequency and Fermi velocity", "method": {"name": "r²SCAN+rVV10", "program": "The DFT code and BoltzTraP2 26.3.1", "known_error": "In our tests on 28 metals, its plasma frequencies missed the measured ones by 13% in the median and were mostly too high, most of all in the magnets Fe and FeSn, at 1.7 and 2.6 times the measured."}, "notes": ["BoltzTraP2 interpolated the bands from 593 irreducible k-points. The sums over the Fermi surface are at 300 K, without spin–orbit coupling. The plasma frequency is Drude's, unscreened. All electrons are taken to have one mean free path λ, which isn't calculated. Correlations that make electrons heavier are left out.", "These are the figures of the magnetic order that is given, and can change much with that order.", "The remaining notes are on the crystal's structure and ground state.", "Without a U, r²SCAN+rVV10 can turn an insulating oxide or halide with moments into a metal.", "r²SCAN+rVV10 can give a metal moments that are too large, or that the real one lacks, and can choose the wrong order."], "values": {"plasma_frequency_eV": 0.4, "rms_fermi_velocity_1e5_m_per_s": 0.35, "resistivity_times_mean_free_path_1e-16_ohm_m2": 119, "lowest_plasma_frequency_eV": 0.37, "highest_plasma_frequency_eV": 0.43, "resistivity_times_mean_free_path_along_best_axis_1e-16_ohm_m2": 106, "resistivity_times_mean_free_path_along_worst_axis_1e-16_ohm_m2": 137, "spin_polarisation_of_current_percent": 99}, "structure": {"cell": {"a": 7.634, "b": 10.672, "c": 10.271}, "sites": [["Cu", "4a", 0, 0, 0.25], ["Pd", "8j", 0.2276, 0.4104, 0], ["F", "4d", 0.5, 0, 0], ["F", "8j", 0.0614, 0.8274, 0], ["F", "16k", 0.1459, 0.3102, 0.1335], ["F", "16k", 0.178, 0.0261, 0.1309]], "relaxed_in": "r²SCAN+rVV10", "starting_structure": "a calculated one from the Alexandria database"}, "ground_state": {"method": "r²SCAN+rVV10", "program": "dft", "energy_above_hull_meV_per_atom": 137, "magnetic_order": "ferrimagnetic"}, "notes_on_the_results": {"notes": ["The plasma frequency is 0.43 eV along c, 0.41 along a and 0.37 along b, with a root mean square of 0.40.", "The resistivity times λ is 106 × 10⁻¹⁶ Ω m² along c, 118 along a and 137 along b, with a harmonic mean of 119.", "The mean plasma frequency is 0.40 eV for the spin of the positive moments and 0.03 eV for the spin of the negative moments, which add in squares. In these sums the two spins have 0.75 and 0.00 states per eV and atom. With one relaxation time, the current's spin polarisation is 99%, in favour of the spin of the positive moments.", "The remaining notes are on the crystal's structure and ground state.", "The ground state's Fermi level lies about 0.1 eV below a gap of about 1.2 eV, with 2 holes between them for every 28 atoms."]}, "run_times": {"this_property": ["r²SCAN+rVV10 single point with band energies, 8 runs (28 atoms, 256 k-points, spin-polarised): from 50 s (bands at 38 k-points) to 2.5 min (bands at 297 k-points) on 16 vCPUs (AMD EPYC), summing to 14 min.", "BoltzTraP2, band interpolation and Boltzmann transport, 4 runs (28 atoms, 21 bands): from 5 s (106 irreducible k-points) to 8 s (593 irreducible k-points) on 4 vCPUs (AMD EPYC), summing to 26 s.", "Together these used 3.7 vCPU-hours."]}}